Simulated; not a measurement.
{"formula": "Y6Ni2S", "space_group": "P2_1/c", "property": "magnetic ground state among collinear orders", "method": {"name": "r²SCAN", "program": "dft", "known_error": "On metals of V to Ni other than oxides and halides in our tests, it told rightly whether a magnet has a net moment or is an antiferromagnet in 82 of 96, made strong magnets' net moments 14% too large on average, and gave moments to 13 of 22 that have no magnetic order. Its competing phases and elements may have used any of our builds. Put on one zero, their energies agreed within 0.13 meV per atom in nine of ten, but about one magnetic run in fifty ended in another state."}, "notes": ["The moments are spins alone, and a site's is that within a sphere whose radius is about 0.4 of its atom's shortest bond.", "A label such as Y1 counts that element's sites, in the structure's order.", "The polarisation is averaged over about 0.1 eV."], "caution": "Some of these results are doubtful; see the notes after them.", "values": {"magnetic_order": "ferromagnetic", "kind_of_order_is_decided_in_this_method": false, "net_moment_μB_per_formula_unit": 1.3, "magnetisation_T": 0.067, "site_moments_μB": {"Y1": 0.05, "Y2": 0.05, "Y3": 0.04, "Ni": 0.09}, "spin_polarisation_at_fermi_level_percent": 11, "list_of_orders": [{"order": "parallel spins", "energy_meV_per_magnetic_atom": 0}, {"order": "no moments", "energy_meV_per_magnetic_atom": 7.7}]}, "structure": {"cell": {"a": 6.476, "b": 7.038, "c": 11.697, "beta": 121.06}, "sites": [["Y", "4e", 0.0989, 0.0503, 0.2529], ["Y", "4e", 0.2559, 0.6677, 0.0749], ["Y", "4e", 0.4108, 0.1833, 0.0735], ["Ni", "4e", 0.3177, 0.1109, 0.7657], ["S", "2a", 0, 0, 0]], "relaxed_in": "r²SCAN", "starting_structure": "a calculated one from the Alexandria database"}, "ground_state": {"method": "r²SCAN", "program": "dft", "energy_above_hull_meV_per_atom": 48}, "notes_on_the_results": {"notes": ["By their coarse meshes of k-points, the list's energies can be several meV off.", "The magnetic order is undecided, since a rougher run with opposed spins, which are slight within the atomic spheres, ended near or below parallel spins and wasn't followed up. The values are for the lowest of the other states. The pairs that S bridges at over 140° are Y–S–Y at 5.41 Å (180°) and 5.47 Å (180°). DFT often gives a metal weak moments that the real one lacks, so this one's may not be real.", "No state is clearly lower than this one, of those found from 11 collinear starts. The list's distances and energies, per magnetic atom, are from rougher runs with fewer k-points, on the structure relaxed from parallel spins. With the two compared states relaxed and with the full k-points, the best other state lies 5.5 meV per magnetic atom higher. One rougher run, whose opposed spins are slight within the atomic spheres, ended 2.1 meV per magnetic atom above parallel spins, and isn't counted among the other states. So parallel spins may lead by less or not at all. The atoms that count as magnetic here are 2/3 of the Y and all of the Ni."]}}